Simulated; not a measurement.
{"series": "Scattering at Rh2Si(010), with adsorbed oxygen", "what_changes": "its amount", "about": "These values are gathered from the members' own records, and the series may have further members that aren't given here. A pair of members is compared in the methods that have both. The methods disagree on it if two put it in opposite orders, each by more than any stated margin, and it's otherwise too close to tell if one is within that margin. Signs are counted likewise. A percentage is null where the mean size is within the margin. Agreement between methods doesn't show that they're right.", "quantities": [{"quantity": "drift_lost", "methods_and_checks": ["Plane-wave PAW DFT in the DFT code gave the probabilities with which the face reflects each Bloch state at the Fermi level of a half-infinite crystal into each other one. Boltzmann's equation then gave what that costs a current along the face, with the crystal's own band velocities and one mean free path for all states. Nothing is fitted. Structures were relaxed in r²SCAN (with rVV10 under a sheet), in cells about 1 nm wide, but for steps and ordered layers. A learned potential first relaxed any defects and roughness, and annealed or melted any cover that was laid at random, which may have ordered. All methods share those structures. Faces and their endings were chosen by their geometry, and not by their energies. drift_lost is 0 for a face that keeps every electron's velocity along it, and 1 for a diffuse one, and it passes 1 where electrons are turned back. One minus it is the specularity that gives a thick film the same resistivity under Fuchs' boundary condition on this crystal's own Fermi surface. That isn't the one that the free-electron formula would fit, nor the share that keeps its wavevector. The added resistivity times the thickness is for one such face on a film that is much thicker than the mean free path, and doesn't depend on that path. Both are means over the current's directions in the face, unless one is named. A point defect's cross-section is the rise in drift_lost over the flat bare face's, times the area for each defect. The atoms are frozen. Left out are roughness on scales beyond the cell, any conduction by surface states or by a covering layer itself, collisions while an electron lingers at the face, and a thin film's own quantised bands. This method missed its lab check. The main method differed from 14 measured rises in resistivity of thin single-crystal films, of 6 elemental metals, by a factor of 1.8 on average (all too low), with a guessed roughness or cover and the other face diffuse. In the one magnet it was over fourfold too low. It differed from 12 measured effects of covering or roughening a face by a factor of 2.0 on average, and on differences between one metal's covers did hardly better than predicting none. Nearly all of those measurements are from one laboratory. No compound has a firm check. Earlier calculations of scattering at faces missed too. For adsorbates in eight small cells, a cutoff of 570 eV, a thicker slab and a denser self-consistent mesh each moved drift_lost by at most 1.5%, four times the summed k-points by at most 3% (but one bare face's by 7%), and a deeper and finer relaxation by at most 6%. Cells 1.5 times as wide moved it by at most 3% for four rough faces and by +13% for an oxidised one, and raised four lone adsorbates' cross-sections by 0 to 23%. A smearing of 0.2 eV can itself change a face's reflections. Quantum wave packets, in tight-binding models fitted to DFT, were run on wide unrelaxed films 4 to 10 nm thick, with a lifetime of 15 fs. Their rise over the bulk's resistivity was the following multiple of this model's for the same finite film: 1.07 to 1.4 for rough Cu(111) and Cu(100), 1.4 to 1.6 for rough Rh(111), 1.6 to 2.4 for rough Mo(100), 0.8 to 0.9 for flat Cu(111), 1.2 to 1.3 for flat Rh(111), and 1.6 to 1.9 for flat Mo(100). On flat Cu(100) they gave a rise of 2 to 4%, where this model gives under 0.5%."], "members": [{"member": "flat and bare", "r²SCAN": 0.442, "PBEsol": 0.434, "LAK": 0.46}, {"member": "one adsorbed O in the cell", "note": "It has one in each 80 Å². Its own record has a doubt.", "r²SCAN": 0.677, "PBEsol": 0.65, "LAK": 0.705}, {"member": "about 8 O atoms on each nm², laid at random and annealed", "note": "Its own record has a doubt."}, {"member": "about 16 O atoms on each nm², laid at random and annealed", "note": "Of the 13 atoms that were laid on each sample, only 9 and 11 stayed. Its own record has a further doubt."}]}]}